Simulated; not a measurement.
{"formula": "Y6C2OS3", "space_group": "C2/m", "property": "relaxed structure and formation energy", "method": {"name": "r²SCAN", "program": "our DFT code", "known_error": "On compounds other than oxides and halides in our tests, it missed measured formation enthalpies by 0.06 eV per atom and volumes by 1.6% on average. Its competing phases and elements may have used any of our builds. Put on one zero, their energies agreed within 0.13 meV per atom in nine of ten, but about one magnetic run in fifty ended in another state."}, "notes": ["A learned potential took the relaxation's first steps, and DFT finished it. No distortion of lower symmetry was looked for, except any that an order of spins or orbitals brings, so the crystal may be unstable against one.", "The hull is built from a list of measured and predicted phases of these elements, in the same method. Most of those were relaxed by a learned potential and then loosely by DFT, which in a few left the potential's cell as it was.", "In our tests the cohesive energies of 22 transition metals missed by 0.4 eV per atom on average, and a compound carries its elements' errors in proportion.", "The states at the Fermi level are averaged over about 0.1 eV.", "A label such as Y1 counts that element's sites, in the structure's order.", "The formation energy is relative to hcp Y (ferromagnetic in r²SCAN, unlike the real metal; the moments lower that metal by about 40 meV per Y atom), graphite, O₂ molecules and orthorhombic S₈.", "Our list of phases has no other structure of this formula, so none was compared."], "structure": {"cell": {"a": 6.377, "b": 11.035, "c": 6.62, "beta": 108.71}, "sites": [["Y", "4i", 0.268, 0, 0.7859], ["Y", "8j", 0.2409, 0.1693, 0.2141], ["C", "4g", 0, 0.3332, 0], ["O", "2a", 0, 0, 0], ["S", "2d", 0, 0.5, 0.5], ["S", "4h", 0, 0.1658, 0.5]], "relaxed_in": "r²SCAN", "before_relaxation": {"source": "a calculated one from the Alexandria database", "space_group": "C2/m", "cell": {"a": 6.395, "b": 11.07, "c": 6.638, "beta": 108.65}, "sites": [["Y", "4i", 0.2684, 0, 0.7857], ["Y", "8j", 0.241, 0.1696, 0.2145], ["C", "4g", 0, 0.3331, 0], ["O", "2a", 0, 0, 0], ["S", "2d", 0, 0.5, 0.5], ["S", "4h", 0, 0.1658, 0.5]]}}, "values": {"formation_energy_eV_per_atom": -1.952, "energy_above_hull_meV_per_atom": 20, "cohesive_energy_eV_per_atom": 6.26, "band_gap_eV": 0.0, "states_at_fermi_level_per_eV_per_atom": 0.26, "unenhanced_sommerfeld_coefficient_mJ_per_K2_per_mol_of_atoms": 0.61, "density_g_per_cm3": 5.04, "volume_Å3_per_atom": 18.39, "magnetic_order": "none", "dimensions_of_bonding": 3, "is_polar": false, "nearest_neighbours_Å": {"Y–C": 2.5, "Y–O": 2.54, "Y–S": 2.75}, "neighbours": {"Y1": "2 C at 2.50 Å, 1 O at 2.55 Å, 3 S (1 at 2.75 and 2 at 2.79 Å) and 3 Y (1 at 3.38 and 2 at 3.45 Å) [YC₂OS₃ octahedron, angles 82 to 95°]", "Y2": "2 C at 2.50 Å, 1 O at 2.54 Å and 3 S (1 at 2.76 and 2 at 2.79 Å) [YC₂OS₃ octahedron, angles 82 to 95°]", "C": "6 Y at 2.50 Å", "O": "6 Y (4 at 2.54 and 2 at 2.55 Å)", "S1": "6 Y (2 at 2.75 and 4 at 2.79 Å)", "S2": "6 Y (2 at 2.76 and 4 at 2.79 Å)"}, "lowest_mixture_of_other_formulas": [{"formula": "Y3CS2", "space_group": "C2/m", "share_of_atoms": 0.75, "formation_energy_eV_per_atom": -1.829, "structure_is_by_analogy": true}, {"formula": "Y3CO2", "space_group": "Immm", "share_of_atoms": 0.25, "formation_energy_eV_per_atom": -2.398, "structure_is_from": "Alexandria"}], "energy_above_that_mixture_meV_per_atom": 20}, "repeats": [{"of": "relaxation and ground state", "report": ["VASP relaxed Y₆C₂OS₃ again in r²SCAN, from our DFT code's structure but with its own starting spins, with VASP's own PAW files and energies of the elements. Our DFT code's values are in brackets.", "It has space group C2/m, with a = 6.378 Å (6.377 Å), b = 11.047 Å (11.035 Å), c = 6.615 Å (6.620 Å), β = 108.76° (108.71°), and no atom shifted by more than 0.004 Å within the cell.", "Formation energy: −1.952 eV per atom (−1.952).", "Volume: 18.39 Å³ per atom (18.39).", "Gap: 0.00 eV (0.00)."], "run_times": {"this_calculation": ["The learned potential PET-OMat, finite-difference Hessian to precondition DFT's relaxation (12 atoms): 13 s on 4 vCPUs (AMD EPYC)."]}}], "notes_on_the_results": {"notes": ["Through its 2 C, 1 O and 3 S, each Y shares edges with 12 Y, and corners with 6 Y (Y–C/O/S–Y 178 to 180°).", "The relaxed crystal is itself among the listed phases, one from Alexandria.", "No lower state came from starting with parallel spins."]}, "run_times": {"relaxation_and_ground_state": ["The learned potential PET-MAD, first guess at the structure, which DFT may not use (12 atoms): 12 s on 4 vCPUs (Intel Xeon).", "Our DFT code, r²SCAN single point, 2 runs (12 atoms): 11 s (160 k-points, light settings) and 16 s (36 k-points, spin-polarised) on 4 vCPUs (AMD EPYC).", "Our DFT code, r²SCAN single point, 3 runs (12 atoms): from 8 s (160 k-points, spin-polarised, light settings) to 13 s (448 k-points) on 16 vCPUs (AMD EPYC), summing to 30 s.", "Our DFT code, r²SCAN relaxation (12 atoms, 192 k-points, 6 steps): 13 s on 16 vCPUs (AMD EPYC).", "Our DFT code, r²SCAN single point with band energies (12 atoms, 6×6×6 k-mesh, bands at 306 k-points): 12 s on 16 vCPUs (AMD EPYC).", "Together these used 17 vCPU-minutes."]}}